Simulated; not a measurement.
{"formula": "NbIr2Cu", "space_group": "I4/mmm", "property": "plasma frequency and Fermi velocity", "method": {"name": "r²SCAN", "program": "The DFT code and BoltzTraP2 26.3.1", "known_error": "In our tests on 28 metals, its plasma frequencies missed the measured ones by 13% in the median and were mostly too high, most of all in the magnets Fe and FeSn, at 1.7 and 2.6 times the measured."}, "notes": ["BoltzTraP2 interpolated the bands from 301 irreducible k-points. The sums over the Fermi surface are at 300 K, without spin–orbit coupling. The plasma frequency is Drude's, unscreened. All electrons are taken to have one mean free path λ, which isn't calculated. Correlations that make electrons heavier are left out."], "structure": {"cell": {"a": 3.98, "c": 7.301}, "sites": [["Nb", "2a", 0, 0, 0], ["Ir", "4d", 0, 0.5, 0.25], ["Cu", "2b", 0, 0, 0.5]], "relaxed_in": "r²SCAN", "starting_structure": "a calculated one from the Alexandria database"}, "values": {"plasma_frequency_eV": 5.69, "rms_fermi_velocity_1e5_m_per_s": 5.92, "resistivity_times_mean_free_path_1e-16_ohm_m2": 9.49, "lowest_plasma_frequency_eV": 4.98, "highest_plasma_frequency_eV": 6.89, "resistivity_times_mean_free_path_along_best_axis_1e-16_ohm_m2": 6.62, "resistivity_times_mean_free_path_along_worst_axis_1e-16_ohm_m2": 12.1}, "ground_state": {"method": "r²SCAN", "program": "dft", "energy_above_hull_meV_per_atom": 61, "magnetic_order": "none"}, "notes_on_the_results": {"notes": ["The plasma frequency is 4.98 eV in the ab plane and 6.89 along c, with a root mean square of 5.69. On their own k-mesh, these sums have 0.51 states per eV and atom at the Fermi level.", "The resistivity times λ is 12.1 × 10⁻¹⁶ Ω m² in the ab plane and 6.62 along c, with a harmonic mean of 9.49."]}, "run_times": {"this_property": ["r²SCAN single point with band energies, 3 runs (4 atoms, 800 k-points): from 9 s (bands at 163 k-points) to 13 s (bands at 320 k-points) on 4 vCPUs (AMD EPYC), summing to 34 s.", "BoltzTraP2, band interpolation and Boltzmann transport, 2 runs (4 atoms, 4 bands): 10 s (163 irreducible k-points) and 18 s (301 irreducible k-points) on 4 vCPUs (Intel Xeon).", "Together these used 4.1 vCPU-minutes."]}}